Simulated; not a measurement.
{"property": "adsorption energy", "adsorbate": "WCl6", "adsorbate_name": "tungsten hexachloride", "adsorbate_formula": "Cl6W", "surface": "bare α-Al₂O₃(0001)", "series": ["Adsorption of compounds of W on bare α-Al₂O₃(0001), changing the ligands", "Adsorption of WCl6 on bare oxides, changing the oxide", "Adsorption of WCl6 on α-Al₂O₃(0001), changing how the surface is ended"], "definition": "The energy of the slab with one adsorbate, less those of the relaxed clean slab and the free adsorbate, so that a negative one means binding. It has no zero-point, thermal or spin–orbit term.", "method": "Plane-wave PAW DFT, with a dipole correction and Gaussian smearing of 0.01 eV, extrapolated to none. r²SCAN+rVV10 relaxed the slabs at a cutoff of 570 eV with the Γ point. rev-vdW-DF2, RPBE-D3, HSE06-D3 and ωB97M-V are self-consistent single points on those structures, at 510 eV (570 for ωB97M-V). D3 is the dftd3 library's, with zero damping for RPBE and Becke–Johnson damping for HSE06. The free adsorbate is in a box, at Γ. The DFT code's cutoffs are the middle of a smooth edge, and its single points have its search for lower electronic states. The slab's runs have no spin, and that with the adsorbate was tested for a magnetic state.", "slab": "The slab was cut from the bulk crystal, with 4 Al–O₃–Al layers, of which the lowest is held. Its back is bare and relaxed. Its cell has 56 Al and 84 O, and one adsorbate on one side, which is 0.73 per nm².", "search": "The learned potential PET-MAD with D3 and another learned potential proposed poses from 240 starts and 48 further moves. DFT took a few steps in 13 trials, and went on to relax 5. The search was for the whole molecule, and didn't look for its reactions, whose products may lie much lower. Starts were put in contact, so a barrier may lie between the gas and a structure here.", "known_errors": "Against 25 measured energies of small molecules on bare MgO, TiO₂ and ZnO, r²SCAN+rVV10 passed our check. It missed them by 0.12 eV on average (20% of their mean), always binding too strongly, and changes between like cases by 0.08 eV (23%). The other methods' errors in the energies were 9% in rev-vdW-DF2, 17% in RPBE-D3, 24% in HSE06-D3 and 19% in ωB97M-V. None of those adsorbates had Cl or W, so this case counts as unchecked. In 76 adsorptions of molecules on silicon and, less often, its oxide and nitride, mostly weak ones, the mean differences from our values corrected to CCSD(T) were 8% (0.05 eV) for r²SCAN+rVV10, 10% for rev-vdW-DF2, 12% for ωB97M-V, 15% for RPBE-D3 and 17% for HSE06-D3. In 70 random cases, two searches that were at least as thorough as this one differed by over 0.05 eV in five (by up to 1.2 eV, or about 50%), and in a sixth only one of them found a minimum with the molecule whole. So a lower structure is missed in a few per cent or more. In 25 cases, 1.3 to 2 times the area moved the energy by 0.02 eV on average (1%), and 0.19 at most. In 27 cases on nine crystalline faces, a slab half as thick again moved it by 0.01 eV on average (1%) and 0.08 at most, but on rutile TiO₂(110) the thickness moved it by up to 0.3 eV (12%).", "adsorption_energy_eV": {"r²SCAN+rVV10": -1.03, "rev-vdW-DF2": -0.91, "RPBE-D3": -1.01, "HSE06-D3": -1.23, "ωB97M-V": -0.97}, "agreement": "The 5 functionals agree on the sign. They span 0.32 eV, or 31% of r²SCAN+rVV10's value.", "lower_product_from_another_start": {"about": "So in r²SCAN+rVV10 the whole adsorbate is at best metastable. The barrier to this wasn't calculated and may be high, and other products may lie lower.", "binding": "It is split into Cl5OW (with O from the slab, bonded to the surface's Al) and Cl (bonded to the surface's Al). Within the adsorbate 1 W–Cl bond opened. Within the slab 3 Al–O bonds opened and 1 Al–O bond formed.", "energy_from_the_same_zero_eV": {"r²SCAN+rVV10": -3.22, "rev-vdW-DF2": -3.02, "RPBE-D3": -3.47, "HSE06-D3": -3.54, "ωB97M-V": -3.56}}, "log10_of_the_desorption_rate_per_s": {"about": "Only an estimate, which takes the binding energy for the barrier. Its prefactor of 1e16 per second is assumed, and could be off by two or three powers of ten. Each 0.1 eV of error in the energy is about another, and r²SCAN+rVV10 mostly binds too strongly, so the true rate is probably higher, and may lie outside the range. A reaction may come first.", "150 °C": {"r²SCAN+rVV10": 4, "range_over_the_functionals": [1, 5]}, "300 °C": {"r²SCAN+rVV10": 7, "range_over_the_functionals": [5, 8]}}, "in_r²SCAN+rVV10": {"geometry": {"about": "A bond here is a distance within 0.4 Å of the sum of two covalent radii, or 0.3 Å with H.", "binding": "1 of its Cl is bonded to 1 Al of the surface.", "bonds_to_the_surface": {"adsorbate Cl (which had bonds to 1 W) to surface Al (which had bonds to 3 O)": {"ang": [2.34], "bond_index_ICOBI": [0.49]}}, "height_of_its_lowest_Cl_over_the_outermost_Al_and_O_ang": 2.67, "its_most_changed_bonds_free_and_adsorbed_ang": {"W–Cl": [[2.291, 2.464], [2.291, 2.244], [2.291, 2.253], [2.291, 2.254]]}, "largest_move_in_the_slab_but_for_H_ang": {"Al": 0.31}, "shortest_distance_to_its_periodic_images_ang": 9.33}, "parts_of_the_energy_eV": {"straining_the_slab": 0.28, "straining_the_adsorbate": 0.21, "joining_the_two_in_those_shapes": -1.52}, "rVV10's_term_within_the_whole_eV": -0.44, "bader_charges_e": {"net_on_the_adsorbate's_atoms": -0.13, "at_its_closest_bonds_before_and_after": {"adsorbate Cl (which had bonds to 1 W)": [-0.42, -0.64], "surface Al (which had bonds to 3 O)": [2.55, 2.56]}}, "dipole_of_the_free_adsorbate_debye": 0.0, "shift_of_the_vacuum_level_on_adsorption_eV": -0.28, "other_relaxed_structures": [{"binding": "2 of its Cl are each bonded to 1 Al of the surface.", "closest_bonds": ["adsorbate Cl (which had bonds to 1 W) to surface Al (which had bonds to 3 O), 2.43 Å", "adsorbate Cl (which had bonds to 1 W) to surface Al (which had bonds to 3 O), 2.43 Å"], "energy_from_the_same_zero_eV": -0.98}], "structure": {"about": "In Å, from the slab's nearest atom, with z along the outward normal.", "cell_ang": [[12.576, 0.0, 0.0], [-6.288, 10.891, 0.0], [0.0, 0.0, 28.0]], "adsorbate": ["W 0.35 -1.74 3.67", "Cl 1.73 -0.40 4.92", "Cl -1.11 -2.79 2.32", "Cl -1.39 -1.00 4.97", "Cl 0.71 -3.55 4.95", "Cl -0.06 0.28 2.32", "Cl 2.04 -2.18 2.26"], "nearest_atoms_of_the_slab": ["Al 0.00 0.00 0.00", "O 3.20 -2.63 -0.46", "O -2.01 -3.71 -0.46", "O -0.27 1.62 -0.48", "O 0.62 -3.03 -0.44", "O 1.54 -0.60 -0.46", "O -1.26 -1.06 -0.46", "Al -0.89 -2.59 -1.32", "Al 4.50 -1.57 -0.37", "Al -3.59 -3.13 -0.36", "Al 0.90 -4.69 -0.38", "Al 1.79 -2.07 -1.60"]}}, "orbital_levels_from_the_vacuum_eV": {"about": "A thin slab's edges differ from a thick crystal's, and may be those of either face. An empty level within 1.2 eV of the vacuum is left out.", "r²SCAN+rVV10": {"clean_slab_over_the_whole_zone": {"highest_filled": -6.63, "lowest_empty": -1.29}, "free_adsorbate": {"highest_filled": -8.13, "lowest_empty": -5.73}, "with_the_adsorbate_on_the_mesh": {"highest_filled": -6.33, "lowest_empty": -5.74, "shares_of_those_on_the_adsorbate": [0.0, 0.97]}}, "HSE06": {"clean_slab_over_the_whole_zone": {"highest_filled": -7.37}, "free_adsorbate": {"highest_filled": -8.75, "lowest_empty": -5.55}, "with_the_adsorbate_on_the_mesh": {"highest_filled": -6.88, "lowest_empty": -5.59, "shares_of_those_on_the_adsorbate": [0.0, 0.98]}}}, "runs_below": "They are those on the slab with its adsorbate, and any that ran out of memory. The references' had like inputs, and are left out with their warnings. The first steps were stopped after six on purpose, which the DFT code can call a failure.", "run_times": ["relaxations with a learned potential, and not DFT (147 atoms): 36 s on one shared H100.", "search for poses with the learned potential PET-MAD-S 1.6.0 and D3 (147 atoms): 837 s on 16 vCPUs (Intel Xeon).", "r²SCAN+rVV10 first steps from several poses in the DFT code, 4 runs (147 atoms): 181 to 303 s each on 8 vCPUs (AMD EPYC, Intel Xeon).", "r²SCAN+rVV10 relaxation, 5 runs (147 atoms): 48 to 182 s each on 8 vCPUs (AMD EPYC, Intel Xeon).", "r²SCAN+rVV10 single point, 3 runs (147 atoms): 132 to 345 s each on 8 vCPUs (AMD EPYC, Intel Xeon).", "rev-vdW-DF2 and RPBE single points, 2 runs (147 atoms): 37 to 41 s each on 8 vCPUs (AMD EPYC).", "HSE06 single point, 2 runs (147 atoms): 13 s each on one H200.", "ωB97M-V single point, 2 runs (147 atoms): 18 to 24 s each on one H200."]}